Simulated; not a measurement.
{"formula": "Hf2MnRu", "space_group": "P4/mmm", "property": "plasma frequency and Fermi velocity", "method": {"name": "r²SCAN", "program": "The DFT code and BoltzTraP2 26.3.1", "known_error": "In our tests on 28 metals, its plasma frequencies missed the measured ones by 13% in the median and were mostly too high, most of all in the magnets Fe and FeSn, at 1.7 and 2.6 times the measured."}, "notes": ["BoltzTraP2 interpolated the bands from 2420 irreducible k-points. The sums over the Fermi surface are at 300 K, without spin–orbit coupling. The plasma frequency is Drude's, unscreened. All electrons are taken to have one mean free path λ, which isn't calculated. Correlations that make electrons heavier are left out.", "These are the figures of the magnetic order that is given, and can change much with that order.", "The remaining notes are on the crystal's structure and ground state.", "r²SCAN can give a metal moments that are too large, or that the real one lacks, and can choose the wrong order."], "caution": "The crystal's structure or ground state is in some doubt; see the notes after the results.", "values": {"plasma_frequency_eV": 3.23, "rms_fermi_velocity_1e5_m_per_s": 3.35, "resistivity_times_mean_free_path_1e-16_ohm_m2": 17.4, "lowest_plasma_frequency_eV": 2.75, "highest_plasma_frequency_eV": 4.03, "resistivity_times_mean_free_path_along_best_axis_1e-16_ohm_m2": 12.0, "resistivity_times_mean_free_path_along_worst_axis_1e-16_ohm_m2": 22.4}, "structure": {"cell": {"a": 4.601, "c": 3.189}, "sites": [["Hf", "2e", 0, 0.5, 0.5], ["Mn", "1a", 0, 0, 0], ["Ru", "1c", 0.5, 0.5, 0]], "relaxed_in": "r²SCAN", "starting_structure": "a calculated one from the Alexandria database"}, "ground_state": {"method": "r²SCAN", "program": "dft", "energy_above_hull_meV_per_atom": 85, "magnetic_order": "antiferromagnetic"}, "notes_on_the_results": {"notes": ["The plasma frequency is 2.75 eV in the ab plane and 4.03 along c, with a root mean square of 3.23. On their own k-mesh, these sums have 0.60 states per eV and atom at the Fermi level.", "The resistivity times λ is 22.4 × 10⁻¹⁶ Ω m² in the ab plane and 12.0 along c, with a harmonic mean of 17.4.", "The remaining notes are on the crystal's structure and ground state.", "Against the structure on which the magnetic orders were first compared, the lowest one's relaxation strains the crystal by up to 1.5%."]}, "run_times": {"this_property": ["r²SCAN single point with band energies, 13 runs (8 atoms, 648 k-points, spin-polarised): from 13 s (bands at 159 k-points) to 82 s (bands at 320 k-points) on 16 vCPUs, summing to 7.2 min.", "BoltzTraP2, band interpolation and Boltzmann transport, 5 runs (8 atoms): from 5 s (14 bands, 66 irreducible k-points) to 46 s (16 bands, 2,420 irreducible k-points) on 4 vCPUs (Intel Xeon), summing to 75 s.", "Together these used 2.0 vCPU-hours."]}}